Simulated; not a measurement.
{"formula": "Y5AsP4", "space_group": "Immm", "property": "Bader charges", "method": {"name": "r²SCAN, with Bader's analysis of the density", "program": "our DFT code", "known_error": "In our tests on over 100 crystals, our DFT code's and VASP's mean charges of an element differed by 0.01 e in the median, and by about 0.3 e at most, in perchlorates, where our DFT code's match a calculation with all the electrons."}, "notes": ["A Bader charge is not an oxidation state: in a salt it's usually smaller, and in an alloy it also counts how the atoms share the space.", "Our own script averages the atoms' charges, and gives any maximum of the density on a bond between two like atoms of a non-metal or metalloid to those atoms.", "Electrons between the atoms, as in an electride, count as an atom's unless the density has a maximum there."], "structure": {"cell": {"a": 4.037, "b": 5.712, "c": 20.196}, "sites": [["Y", "2a", 0, 0, 0], ["Y", "4i", 0, 0, 0.1996], ["Y", "4i", 0, 0, 0.3974], ["As", "2d", 0.5, 0, 0.5], ["P", "4j", 0.5, 0, 0.1003], ["P", "4j", 0.5, 0, 0.2991]], "relaxed_in": "r²SCAN", "starting_structure": "a calculated one from the Alexandria database"}, "values": {"mean_charges_e": {"Y": 1.86, "As": -1.8, "P": -1.87}, "mean_basin_volumes_Å3": {"Y": 15.1, "As": 32.5, "P": 31.2}}, "ground_state": {"method": "r²SCAN", "program": "our DFT code", "energy_above_hull_meV_per_atom": 3, "magnetic_order": "none"}, "run_times": {"this_property": ["Our DFT code, r²SCAN single point with Bader charges (10 atoms, 392 k-points): 26 s on 4 vCPUs (AMD EPYC)."]}}